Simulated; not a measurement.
{"formula": "Y2IrAgC", "space_group": "P4/mmm", "property": "plasma frequency and Fermi velocity", "method": {"name": "r²SCAN", "program": "The DFT code and BoltzTraP2 26.3.1", "known_error": "In our tests on 28 metals, its plasma frequencies missed the measured ones by 13% in the median and were mostly too high, most of all in the magnets Fe and FeSn, at 1.7 and 2.6 times the measured."}, "notes": ["BoltzTraP2 interpolated the bands from 1296 irreducible k-points. The sums over the Fermi surface are at 300 K, without spin–orbit coupling. The plasma frequency is Drude's, unscreened. All electrons are taken to have one mean free path λ, which isn't calculated. Correlations that make electrons heavier are left out."], "structure": {"cell": {"a": 5.016, "c": 3.849}, "sites": [["Y", "2e", 0, 0.5, 0.5], ["Ir", "1a", 0, 0, 0], ["Ag", "1c", 0.5, 0.5, 0], ["C", "1b", 0, 0, 0.5]], "relaxed_in": "r²SCAN", "starting_structure": "a calculated one from the Open Quantum Materials Database"}, "values": {"plasma_frequency_eV": 3.95, "rms_fermi_velocity_1e5_m_per_s": 6.43, "resistivity_times_mean_free_path_1e-16_ohm_m2": 20.8, "lowest_plasma_frequency_eV": 3.83, "highest_plasma_frequency_eV": 4.16, "resistivity_times_mean_free_path_along_best_axis_1e-16_ohm_m2": 18.4, "resistivity_times_mean_free_path_along_worst_axis_1e-16_ohm_m2": 22.3}, "ground_state": {"method": "r²SCAN", "program": "dft", "energy_above_hull_meV_per_atom": 0, "magnetic_order": "none"}, "notes_on_the_results": {"notes": ["The plasma frequency is 3.83 eV in the ab plane and 4.16 along c, with a root mean square of 3.95. On their own k-mesh, these sums have 0.28 states per eV and atom at the Fermi level.", "The resistivity times λ is 22.3 × 10⁻¹⁶ Ω m² in the ab plane and 18.4 along c, with a harmonic mean of 20.8."]}, "run_times": {"this_property": ["r²SCAN single point with band energies, 5 runs (5 atoms, 448 k-points): from 11 s (bands at 210 k-points) to 16 s (bands at 90 k-points) on 4 vCPUs, summing to 69 s.", "r²SCAN single point with band energies, 2 runs (5 atoms, 448 k-points): 9 s (bands at 495 k-points) and 12 s (bands at 1,296 k-points) on 16 vCPUs (AMD EPYC).", "BoltzTraP2, band interpolation and Boltzmann transport, 4 runs (5 atoms, 5 bands): from 8 s (90 irreducible k-points) to 15 s (1,296 irreducible k-points) on 4 vCPUs (AMD EPYC), summing to 41 s.", "Together these used 13 vCPU-minutes."]}}